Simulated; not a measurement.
{"material": "amorphous Al₆₄Mg₃₆ oxide", "family": "silicate glasses and oxynitrides", "design": {"base": "Al", "second": "Mg", "second_percent": 36, "third": null, "third_percent": 0, "fourth": null, "fourth_percent": 0, "nitrogen": 0}, "nominal_atomic_percent": {"Al": 27.59, "Mg": 15.52, "O": 56.9}, "method": "The learned potential PET-MAD-S 1.6 cooled 6 melts of about 101 atoms (starting temperature 2800 to 3500 K) at 61 to 77 K/ps, with its pressure corrected to DFT's, to 45% of their starting temperature, and then to 300 K in a few ps. r²SCAN+rVV10 then relaxed each glass's atoms and volume at 0 K. Springs kept the hot anions from pairing. So fast a quench leaves more disorder than a real glass has, and the composition may really crystallise or unmix. VASP then calculated the cells in r²SCAN+rVV10 at one k-point, without spin. A cell counts as relaxed if no force is over 0.15 eV/Å. A learned potential proposes how the ions follow a strain or a field, and directions in which it slides are pinned. That can leave one cell's modulus a fifth too high. The moduli are Voigt's averages, an upper bound. Neighbours are counted within 1.32 times the cation's usual distance to its three nearest anions, and their means are over the cations. The mean bond length averages each kind of bond's median. The formation energy is from the elements' crystals and molecules, whose runs had their own cutoff and k-meshes, with no correction. The electrons' responses are plain r²SCAN's. The spectrum is of independent electrons on a finer mesh, with the empty bands raised by HSE06's shift. Tauc's line is fitted where α is 30,000 to 200,000 per cm, and no gap is given where it ends well below the cells' lowest transitions. The index is at 633 nm, from ε∞ in a finite field, with that spectrum's dispersion.", "check_against_measurements": {"summary": "Against measurements on dense films and bulk glasses of oxides and oxynitrides, this method's mean error, and its root-mean-square error in a change, were: density 1% low and 5% (45 cases); Young's modulus 18% low and 21% (29 cases); index 1% high and 3% (34 cases); dielectric constant κ 3% low and 37% (76 cases); Tauc gap 13% low and 23% (31 cases, and 1 with no value). Over amorphous materials of all sorts, they were 1% high and 2% for 50 bond lengths, and 1% high and 13% for 53 coordination numbers. No formation energy or thermal conductivity was compared.", "properties": {"density": {"bar": "met", "least_change_taken_as_resolved": "12%"}, "Young's modulus": {"bar": "missed, with an error in a change of 21% (23% among films), against a bar of 11% and 64% for predicting no change", "least_change_taken_as_resolved": "26%"}, "refractive index": {"bar": "missed, with an error in a change of 4.1% among films, against a bar of 3.5% and 19% for predicting no change", "least_change_taken_as_resolved": "7%"}, "dielectric constant κ": {"bar": "missed, with an error in a change of 37% (45% among films), against a bar of 15% and 90% for predicting no change", "least_change_taken_as_resolved": "57%"}, "Tauc gap": {"bar": "missed, with an error in a change of 23%, against a bar of 9% and 39% for predicting no change", "least_change_taken_as_resolved": "26%"}, "mean bond length": {"bar": "missed, with an error in a change of 2.7% among films, against a bar of 2% and 22% for predicting no change", "least_change_taken_as_resolved": "4%"}, "mean coordination number": {"bar": "missed, with an error in a change of 13% (15% among films), against a bar of 10% and 69% for predicting no change", "least_change_taken_as_resolved": "17%"}}}, "density_g_per_cm3": {"mean": 3.019, "standard_error": 0.027, "cells": 6}, "youngs_modulus_gpa": {"mean": 132.418, "standard_error": 4.93, "cells": 6}, "refractive_index": {"mean": 1.654, "standard_error": 0.003, "cells": 4}, "static_dielectric_constant": {"mean": 8.872, "standard_error": 0.489, "cells": 4}, "tauc_gap_ev": {"mean": 4.996, "standard_error": 0.025, "cells": 4}, "mean_coordination": {"mean": 4.569, "standard_error": 0.023, "cells": 6}, "mean_bond_length_angstrom": {"mean": 1.886, "standard_error": 0.005, "cells": 6}, "formation_energy_ev_per_atom": {"mean": -3.125, "standard_error": 0.006, "cells": 6}, "reuss_lower_bound_on_youngs_modulus_gpa": 123.106, "neighbours": {"Al": {"O": {"number": 4.327, "median_distance_angstrom": 1.786}}, "Mg": {"O": {"number": 5.0, "median_distance_angstrom": 2.04}}, "O": {"Al": {"number": 2.101, "median_distance_angstrom": 1.786}, "Mg": {"number": 1.358, "median_distance_angstrom": 2.04}}}, "spectrum": {"note": "Near and below the gap it includes the defect states that so fast a quench leaves.", "photon_energy_ev": [4.0, 4.5, 5.0, 5.5, 6.0, 6.5, 7.0, 7.5, 8.0], "epsilon_2": [0.0, 0.0, 0.003, 0.068, 0.145, 0.353, 0.592, 0.75, 0.93]}, "notes_on_the_results": {"remarks": ["HSE06's highest filled and lowest empty levels at Γ, which may be a defect's, lie 5.25, 4.82, 4.62, 5.17 eV apart in the cells. It puts the six levels on each side of the gap 1.10 eV further apart, on average, than r²SCAN does.", "Tauc's line is fitted to the cells' mean r²SCAN spectrum of independent electrons, raised by that much, where α is 30,000 to 200,000 cm⁻¹. α first reaches 10,000 cm⁻¹ at 5.50 eV and 100,000 cm⁻¹ at 6.95 eV.", "The cells' own indices are 1.658, 1.645, 1.659, 1.653, and those cells' mean density is 2.979 g/cm³."]}, "run_times": ["melt and quench on the learned potential PET-MAD-S 1.6 (with VASP's single points, to correct its pressure), 6 runs (100 to 102 atoms): 5,595 to 12,747 s each on 4 vCPUs (AMD EPYC, Intel Xeon).", "r²SCAN+rVV10 relaxation in VASP, 6 runs (100 to 102 atoms): 162 to 537 s each on 16 vCPUs (AMD EPYC, Intel Xeon).", "r²SCAN response to a field in VASP, 4 runs (100 to 102 atoms): 729 to 1,012 s each on 16 vCPUs (AMD EPYC).", "r²SCAN+rVV10 force constants in VASP, 4 runs (100 to 102 atoms): 586 to 1,069 s each on 16 vCPUs (AMD EPYC).", "r²SCAN+rVV10 elastic constants in VASP, 6 runs (100 to 102 atoms): 600 to 1,106 s each on 16 vCPUs (AMD EPYC).", "HSE06 levels in VASP, 4 runs (100 to 102 atoms): 93 to 150 s each on 16 vCPUs (AMD EPYC, Intel Xeon).", "r²SCAN optical spectrum in VASP, 4 runs (100 to 102 atoms): 496 to 605 s each on 16 vCPUs (AMD EPYC)."]}